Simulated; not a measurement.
{"formula": "Ta6Fe16Si7", "space_group": "Fm-3m", "property": "Bader charges", "method": {"name": "r²SCAN, with Bader's analysis of the density", "program": "our DFT code", "known_error": "In our tests on over 100 crystals, our DFT code's and VASP's mean charges of an element differed by 0.01 e in the median, and by about 0.3 e at most, in perchlorates, where our DFT code's match a calculation with all the electrons."}, "notes": ["Sites are numbered by element in the order of the structure's list, and are given only where an element's atoms differ by 0.05 e or more.", "A Bader charge is not an oxidation state: in a salt it's usually smaller, and in an alloy it also counts how the atoms share the space.", "Our own script averages the atoms' charges, and gives any maximum of the density on a bond between two like atoms of a non-metal or metalloid to those atoms.", "Electrons between the atoms, as in an electride, count as an atom's unless the density has a maximum there.", "The values leave out spin–orbit coupling.", "The remaining notes are on the crystal's structure and ground state.", "r²SCAN puts the magnetic metals Cr, Fe and Co too low in energy beside many of their compounds, so one that has been made can seem unstable, most of all where that element is among its competing phases.", "r²SCAN can give a metal moments that are too large, or that the real one lacks, and can choose the wrong order."], "caution": "The crystal's structure or ground state is in some doubt; see the notes after the results.", "values": {"mean_charges_e": {"Ta": 1.03, "Fe": -0.22, "Si": -0.37}, "charges_of_unlike_sites_e": {"Fe1": -0.08, "Fe2": -0.37, "Si1": -0.27, "Si2": -0.39}, "mean_basin_volumes_Å3": {"Ta": 15.1, "Fe": 11.4, "Si": 12.8}}, "structure": {"cell": {"a": 11.327}, "sites": [["Ta", "24e", 0.3031, 0, 0], ["Fe", "32f", 0.1191, 0.1191, 0.1191], ["Fe", "32f", 0.329, 0.329, 0.329], ["Si", "4a", 0, 0, 0], ["Si", "24d", 0, 0.25, 0.25]], "relaxed_in": "r²SCAN", "starting_structure": "a calculated one from the Materials Project"}, "ground_state": {"method": "r²SCAN", "program": "our DFT code", "energy_above_hull_meV_per_atom": 54, "magnetic_order": "antiferromagnetic"}, "notes_on_the_results": {"notes": ["The remaining notes are on the crystal's structure and ground state.", "In its magnetic order, a distortion strains the crystal by up to 0.5% and shifts atoms by up to 0.05 Å, which is averaged out in the structure that is given."]}, "run_times": {"this_property": ["Our DFT code, r²SCAN single point with Bader charges (58 atoms, 150 k-points, spin-polarised): 3.7 min on 16 vCPUs (AMD EPYC)."]}}